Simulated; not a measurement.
{"formula": "Cs2SrThSe4", "space_group": "P2/m", "property": "band gap under pressure", "method": {"name": "r²SCAN+rVV10, from cells of slightly less and more volume with the shape and atoms relaxed, at 0 K", "program": "dft", "known_error": "In our tests of r²SCAN on nine mostly stiff crystals without moments, the gap's dE/d ln V was on average 1.0 eV from the measured one and its dE/dP 7 meV per GPa, though a soft crystal's error per GPa can be many times that."}, "notes": ["The slopes leave out spin–orbit coupling, which can change them.", "The remaining notes are on the crystal's structure and ground state.", "The gap in r²SCAN+rVV10 is typically 20 to 30% too narrow, by our tests."], "structure": {"cell": {"a": 7.694, "b": 4.44, "c": 8.699, "beta": 107.04}, "sites": [["Cs", "1a", 0, 0, 0], ["Cs", "1e", 0.5, 0.5, 0], ["Sr", "1f", 0, 0.5, 0.5], ["Th", "1g", 0.5, 0, 0.5], ["Se", "2m", 0.2523, 0, 0.6934], ["Se", "2n", 0.2852, 0.5, 0.3083]], "relaxed_in": "r²SCAN+rVV10", "starting_structure": "a calculated one from the Alexandria database"}, "values": {"gap_slope_with_pressure_meV_per_GPa": -38.1, "gap_slope_with_log_volume_eV": 1.3, "least_direct_gap_slope_with_log_volume_eV": 1.68, "hydrostatic_bulk_modulus_GPa": 34.1}, "ground_state": {"method": "r²SCAN+rVV10", "program": "dft", "energy_above_hull_meV_per_atom": 0, "band_gap_eV": 2.21, "band_gap_with_spin_orbit_eV": 2.15, "magnetic_order": "none"}, "notes_on_the_results": {"notes": ["With 2% less and more volume (steps of 0.02 in ln V), and the shape and atoms relaxed, the pressure changes by +0.71 and −0.65 GPa, which is a bulk modulus of 34.1 GPa. Each 1% of volume changes a by 0.37%, b by 0.32% and c by 0.31%, and the angles too.", "The r²SCAN+rVV10 gap changes by −27 meV when squeezed and by +25 meV when stretched, so dE/d ln V is 1.30 eV and dE/dP is −38.1 meV per GPa.", "The least direct gap changes by −35 meV when squeezed and by +33 meV when stretched, so its dE/d ln V is 1.68 eV and its dE/dP is −49.4 meV per GPa."]}, "run_times": {"this_property": ["r²SCAN+rVV10 relaxation in a fixed cell, 7 runs (8 atoms, 140 k-points): from 8 s (1 step) to 29 s (4 steps) on 16 vCPUs (Intel Xeon), summing to 1.9 min.", "r²SCAN+rVV10 single point with band energies, 3 runs (8 atoms): from 7 s (32 k-points, bands at 61 k-points) to 9 s (36 k-points, bands at 61 k-points) on 16 vCPUs (Intel Xeon), summing to 23 s.", "Together these used 36 vCPU-minutes."]}}